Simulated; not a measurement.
{"formula": "Ag2NiF4", "space_group": "Pbam", "property": "magnetic ordering temperature, exchange couplings and magnons", "method": {"name": "r²SCAN+U (U = 2.4 eV on Ni) fit to collinear orders' energies, with a classical Monte Carlo", "program": "The DFT code and UppASD 6.0.2", "known_error": "On oxides and fluorides with a U it was mostly too low, and came within a quarter of the measured ordering temperature for 7 of 9 in our first test but only 1 of 11 in a second, where it gave 0.1 to 2 times the measured one, and it was far too high for a ferromagnetic iodide."}, "notes": ["These values belong to the calculated collinear order, which may well not be the real one, and another order would have others.", "The couplings are from the energies of collinear orders, with the relaxed crystal held. 18 runs were made, in cells of up to 42 atoms. The k-meshes have 54 to 162 points.", "The magnons are from linear spin-wave theory without anisotropy.", "The Curie–Weiss temperature is much rougher than an ordering temperature, and can have the wrong sign where couplings compete.", "A coupling's neighbours are the number of such pairs that an atom of its first site has, on average.", "With the same couplings, quantum spins S would have mean-field and Curie–Weiss temperatures (S + 1)/S times as large as these classical ones.", "With a U the couplings and magnons may still be too strong. Classical spins order too low, which can hide that in the temperature.", "The remaining notes are on the crystal's structure and ground state.", "In our tests on five chlorides and bromides, the gap in r²SCAN with a U was up to 1.5 eV too narrow. We have tested no fluoride, whose gap may be several eV too narrow.", "r²SCAN+U can choose the wrong magnetic order, or give one to a crystal that really has none."], "caution": "The crystal's structure or ground state is in some doubt; see the notes after the results.", "structure": {"cell": {"a": 6.213, "b": 9.48, "c": 3.064}, "sites": [["Ag", "4g", 0.0433, 0.3444, 0], ["Ni", "2b", 0, 0, 0.5], ["F", "4g", 0.1891, 0.0647, 0], ["F", "4h", 0.1548, 0.8177, 0.5]], "relaxed_in": "r²SCAN+U (U = 2.4 eV on Ni)", "starting_structure": "a calculated one from the Alexandria database"}, "values": {"neel_temperature_K": 2.3, "mean_field_temperature_K": 4.5, "curie_weiss_temperature_K": 1.6, "model_keeps_the_order": true, "magnon_bandwidth_meV": 2.7, "fastest_magnon_speed_km_per_s": 0.27, "slowest_magnon_speed_km_per_s": 0.17, "mean_spins_with_what_they_induce_μB": {"Ni": 2.0}, "chief_couplings": [{"pair": "Ni–Ni", "distance_Å": 3.06, "neighbours": 2, "spins": "parallel", "J_meV": 0.54}, {"pair": "Ni–Ni", "distance_Å": 5.67, "neighbours": 4, "spins": "opposed", "J_meV": 0.03}, {"pair": "Ni–Ni", "distance_Å": 6.13, "neighbours": 2, "spins": "parallel", "J_meV": -0.15}, {"pair": "Ni–Ni", "distance_Å": 6.21, "neighbours": 2, "spins": "parallel", "J_meV": -0.03}, {"pair": "Ni–Ni", "distance_Å": 6.44, "neighbours": 8, "spins": "opposed", "J_meV": -0.06}, {"pair": "Ni–Ni", "distance_Å": 6.93, "neighbours": 4, "spins": "parallel", "J_meV": 0.01}]}, "ground_state": {"method": "r²SCAN+U", "program": "dft", "energy_above_hull_meV_per_atom": 1, "magnetic_order": "antiferromagnetic", "kind_of_order_is_decided_in_this_method": false}, "notes_on_the_results": {"notes": ["They are fitted to E = −Σ J e·e over pairs of unit vectors, so a positive J favours parallel spins. There are 6 couplings, out to 6.9 Å, which take in those of longer bonds. The fit misses the energies by 0.00 meV per spin, where those energies span 1.6 meV per spin.", "All of one atom's couplings add up to: Ni +1.16 meV. In such a sum each counts as positive where it favours this order. In the model, parallel spins lie 0.37 meV per spin above this order, with the structure held.", "In the model this order is stable against every small turn, so no spiral, canting or other order lies lower.", "The remaining notes are on the crystal's structure and ground state.", "The magnetic order is undecided, since the lowest states are too close to rank with confidence."]}, "run_times": {"this_property": ["r²SCAN+U single point, 18 runs (spin-polarised): from 41 s (14 atoms, 162 k-points) to 13 min (28 atoms, 108 k-points) on 4 vCPUs (Intel Xeon), summing to 84 min.", "UppASD, classical Heisenberg Monte Carlo temperature scan with the model's ground state and spin waves (2 spins and 22 couplings per cell, supercells of some thousands of spins): 46 s on 16 vCPUs (AMD EPYC).", "Together these used 5.8 vCPU-hours."]}}